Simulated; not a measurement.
{"formula": "CaTa2N4", "space_group": "Cmcm", "property": "band gap", "method": {"name": "HSE06, without phonons or spin–orbit coupling, but for the values that name the coupling", "program": "dft", "known_error": "In our tests on 150 semiconductors to which it gave 1 to 4 eV, HSE06 missed the measured gap by 0.3 eV on average, and was up to about 1 eV too narrow in ionic ones."}, "notes": ["HSE06's band edges were sought on its k-mesh, at points where the ground state's bands lie at or near their edges, and where its own levels pointed to a narrower gap. So a place that symmetry doesn't fix is usually taken from those bands, and is only rough.", "The change that spin–orbit coupling makes to the gap is from HSE06 made self-consistent with it.", "Coordinates of k are in the reciprocal axes of the conventional cell."], "values": {"band_gap_eV": 1.16, "gap_type": "indirect", "valence_top_at": "Γ", "conduction_bottom_at": "zone-boundary point k = (0, 1, 0)", "least_direct_gap_eV": 1.65, "least_direct_gap_at": "near k = (0, 0.78, 0.22)", "band_gap_with_spin_orbit_eV": 1.16, "least_direct_gap_with_spin_orbit_eV": 1.66}, "structure": {"cell": {"a": 3.086, "b": 10.281, "c": 10.485}, "sites": [["Ca", "4c", 0, 0.1107, 0.25], ["Ta", "8f", 0, 0.366, 0.0762], ["N", "4a", 0, 0, 0], ["N", "4c", 0, 0.4381, 0.25], ["N", "8f", 0, 0.258, 0.6088]], "relaxed_in": "r²SCAN", "starting_structure": "a calculated one from the Open Quantum Materials Database"}, "ground_state": {"method": "r²SCAN", "program": "dft", "energy_above_hull_meV_per_atom": 0, "band_gap_eV": 0.64, "band_gap_with_spin_orbit_eV": 0.64, "magnetic_order": "none"}, "run_times": {"this_property": ["HSE06 single point with band energies, 2 runs (14 atoms): 14 s (24 k-points, bands at 1 k-point) and 40 s (96 k-points, bands at 3 k-points) on 16 vCPUs (AMD EPYC).", "HSE06+SOC single point with band energies (14 atoms, 24 k-points, bands at 1 k-point): 78 s on 16 vCPUs (AMD EPYC).", "Together these used 35 vCPU-minutes."]}}